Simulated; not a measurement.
{"formula": "NaAgPb2Br6", "space_group": "R3", "property": "refractive index and optical absorption", "method": {"name": "r²SCAN with spin–orbit coupling, by independent particles, with the shift that would give HSE06's gap without the coupling, and without excitons, local fields or phonons", "program": "dft", "known_error": "In our tests it missed 15 measured gaps of compounds of Tl, Pb or Bi by 0.4 eV on average, mostly too low, and eight refractive indices were 4% too high."}, "notes": ["Each transition is smeared by 0.1 eV, which limits how well an onset is placed.", "If this is a halide perovskite, its gap with the coupling is far too narrow: in our tests by 0.5 eV with germanium, and in static cubic cells by 1.1 to 2.1 with tin and 1.5 with lead.", "The remaining notes are on the crystal's structure and ground state.", "r²SCAN+rVV10 puts Cu's and Ag's filled d levels too high, so such a compound's gap is typically 1 to 2 eV too narrow, and can close.", "With spin–orbit coupling a gap in r²SCAN+rVV10 is usually too narrow, so it needn't be nearer the real one than the gap without."], "values": {"refractive_index_at_long_wavelengths": 2.13, "electronic_permittivity": 4.56, "refractive_index_at_589_nm": 2.27, "refractive_index_at_589_nm_by_polarisation": {"across c": 2.28, "along c": 2.24}, "birefringence_at_long_wavelengths": 0.033, "birefringence_at_589_nm": 0.043, "abbe_number": 9.8, "onset_of_direct_absorption_at_1_per_μm_eV": 2.96, "onset_above_band_gap_eV": 0.14, "onset_of_direct_absorption_at_10_per_μm_eV": 3.29, "direct_absorption_at_589_nm_per_μm": 0, "efficiency_of_an_ideal_solar_cell_0.5_μm_thick_by_direct_absorption_percent": 4.7}, "structure": {"cell": {"a": 7.444, "c": 19.88}, "sites": [["Na", "3a", 0, 0, 0], ["Ag", "3a", 0, 0, 0.499], ["Pb", "3a", 0, 0, 0.1947], ["Pb", "3a", 0, 0, 0.6941], ["Br", "9b", 0.0118, 0.3725, 0.7619], ["Br", "9b", 0.024, 0.7086, 0.5937]], "relaxed_in": "r²SCAN+rVV10", "starting_structure": "a calculated one from the Alexandria database"}, "ground_state": {"method": "r²SCAN+rVV10", "program": "dft", "energy_above_hull_meV_per_atom": 36, "magnetic_order": "none"}, "notes_on_the_results": {"notes": ["Every transition is moved up by 0.58 eV, which without the coupling would make the least direct gap 3.93 eV, as in HSE06. The coupling narrows r²SCAN's least direct gap by 0.97 eV, to 2.38 eV, which the shift makes 2.96 eV. It narrows r²SCAN's band gap by 0.95 eV, and the same change turns the 3.77 eV in HSE06 into 2.81 eV.", "Up to 10 eV, the mean ε₂, smoothed by 0.1 eV, has peaks of 4.7 at 4.7 eV, 5.0 at 5.3 eV and 5.0 at 6.2 eV.", "Sunlight (AM1.5G) offers 3.0 mA/cm² above the band gap of 2.81 eV, of which a film 500 nm thick on a mirror, with no reflection at its front, absorbs 2.0 by direct transitions. With only the radiative loss of a perfect absorber with that gap, a film's efficiency would be 4.7%.", "Without the coupling, by the same functional and shift, absorption would reach 1 per μm at 3.93 eV, which is 0.16 eV above its band gap of 3.77 eV; the index at 589 nm would be 2.17; the Abbe number would be 15.8; a film's efficiency would be 0.1%."]}, "run_times": {"this_property": ["r²SCAN single point, 2 runs (10 atoms): 10 s (3×3×3 k-mesh) and 25 s (5×5×5 k-mesh) on 4 vCPUs (Intel Xeon).", "r²SCAN single point with band energies, 3 runs (10 atoms, 3×3×3 k-mesh): from 26 s (bands at 45 k-points) to 44 s (bands at 52 k-points) on 4 vCPUs (Intel Xeon), summing to 97 s.", "HSE06 single point with band energies (10 atoms, 16 k-points, bands at 4 k-points): 13 s on 16 vCPUs (AMD EPYC).", "r²SCAN+SOC single point with band energies (10 atoms, 3×3×3 k-mesh, with a search for the band edges over many further k-points): 16 s on 16 vCPUs (Intel Xeon).", "r²SCAN+SOC single point with independent-particle optics (10 atoms, 4×4×4 k-mesh, 12×12×12 k-mesh for the optics, 210 bands): 9.1 min on 16 vCPUs (Intel Xeon).", "r²SCAN single point with independent-particle optics (10 atoms, 4×4×4 k-mesh, 12×12×12 k-mesh for the optics, 105 bands): 42 s on 16 vCPUs (AMD EPYC).", "r²SCAN single point with independent-particle optics (10 atoms, 4×4×4 k-mesh, 105 bands, k·p interpolation between the k-points): 64 s on 4 vCPUs (Intel Xeon).", "Together these used 3.0 vCPU-hours."]}}